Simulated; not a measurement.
{"formula": "Cu2GaAlSe4", "space_group": "I-42m", "property": "second-order optical susceptibility", "method": {"name": "r²SCAN perturbation theory to third order, for the electrons at low frequency with the ions held", "program": "The DFT code, with our own scripts for the figures over directions", "known_error": "The error of these figures isn't known, since our tests against measurement counted no such run."}, "notes": ["The response has local fields but no excitons, and keeps r²SCAN's own gap, which is about 0.6 eV on its k-mesh, though a mesh can miss the band edges.", "Copper's filled 3d levels lie too high in r²SCAN, which often makes the gap far too narrow, so the electrons' response may be several times too large.", "A direction in square brackets is a lattice vector's.", "The remaining notes are on the crystal's structure and ground state.", "r²SCAN puts Cu's and Ag's filled d levels too high, so such a compound's gap is typically 0.6 to 1.1 eV too narrow, and can close."], "caution": "Some of these results are doubtful; see the notes after them.", "values": {"powder_d_pm_per_V": null, "largest_d_with_pump_and_harmonic_polarised_alike_pm_per_V": null}, "structure": {"cell": {"a": 5.542, "c": 11.294}, "sites": [["Cu", "4d", 0, 0.5, 0.25], ["Ga", "2a", 0, 0, 0], ["Al", "2b", 0, 0, 0.5], ["Se", "8i", 0.2481, 0.2481, 0.3728]], "relaxed_in": "r²SCAN", "starting_structure": "a calculated one from the Alexandria database"}, "ground_state": {"method": "r²SCAN", "program": "dft", "energy_above_hull_meV_per_atom": 13, "magnetic_order": "none"}, "notes_on_the_results": {"notes": ["This run failed a check, so its figures are only in these notes, as calculated, and aren't given as values. In r²SCAN the least direct gap is only 0.62 eV, under our limit of 0.7 eV, below which a response of third order depends strongly on the gap, and may not be converged.", "d = χ⁽²⁾/2 in pm/V, with x, y and z along a, b and c: d₁₄ = −24.2, and symmetry gives the rest.", "Kurtz and Perry's root mean square over orientations, as for a powder, is 20.5 pm/V. With the pump and its harmonic polarised alike, d reaches 28.0 pm/V, along [221].", "The electrons' refractive index at low frequency is 2.840 for light polarised across c and 2.922 along it. Miller's ratio, the powder's d over the cube of the mean susceptibility of 7.22, is 0.054 pm/V. The run bounds its own numerical error at 0.04 pm/V in an entry of d.", "The remaining notes are on the crystal's structure and ground state.", "Another structure of this formula, one from the Materials Project in space group I-4, lies 12 meV per atom below the crystal."]}, "run_times": {"this_property": ["r²SCAN DFPT Raman tensors and χ⁽²⁾ with their ground state (8 atoms, 4×4×4 k-mesh, 8×8×8 k-mesh for the density and further k-points of its own for the field's response): 7.8 min on 16 vCPUs (AMD EPYC)."]}}